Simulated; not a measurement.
{"formula": "K3MgH5", "space_group": "I4/mcm", "property": "spin–orbit splittings at the band edges", "method": {"name": "r²SCAN with spin–orbit coupling", "program": "dft", "known_error": "In our tests on 11 semiconductors with no atom heavier than tellurium, r²SCAN's split-off energies were typically 5% under the measured ones (in Carrier and Wei, arXiv:cond-mat/0403409), while its gaps are usually too narrow, and its spin splittings have had only one test against measurement (Sakano et al., arXiv:1205.3005)."}, "notes": ["The bands, and so the gap, were made self-consistent with spin–orbit coupling, with no atom moved.", "The crystal has an inversion, which with time reversal keeps every level twofold, so no band's spins are split.", "Coordinates of k are in the reciprocal axes of the conventional cell.", "The remaining notes are on the crystal's structure and ground state.", "The gap in r²SCAN is typically 20 to 30% too narrow, by our tests."], "values": {"r²SCAN_gap_without_the_coupling_eV": 3.82, "r²SCAN_gap_with_the_coupling_eV": 3.82, "valence_top_at": "Γ", "conduction_bottom_at": "near k = (0.33, 0, 0)", "valence_spin_splitting_meV": 0, "valence_spin_splitting_coefficient_α_eV_Å": 0, "conduction_spin_splitting_meV": 0, "conduction_spin_splitting_coefficient_α_eV_Å": 0}, "structure": {"cell": {"a": 7.49, "c": 11.918}, "sites": [["K", "4a", 0, 0, 0.25], ["K", "8h", 0.1799, 0.6799, 0], ["Mg", "4b", 0, 0.5, 0.25], ["H", "4c", 0, 0, 0], ["H", "16l", 0.1359, 0.6359, 0.3455]], "relaxed_in": "r²SCAN", "starting_structure": "a calculated one from the Alexandria database"}, "ground_state": {"method": "r²SCAN", "program": "dft", "energy_above_hull_meV_per_atom": 40, "magnetic_order": "none"}, "notes_on_the_results": {"notes": ["Without the coupling, neither edge is a threefold level that lies clear of the other bands, so no split-off energy is given."]}, "run_times": {"this_property": ["r²SCAN+SOC single point with band energies (18 atoms, 3×3×3 k-mesh, with a search for the band edges over many further k-points): 29 s on 16 vCPUs (Intel Xeon)."]}}